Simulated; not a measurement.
{"material": "amorphous SiO₂/largely crystalline HfO₂ with an oxide layer of 75% Ba and 25% Gd", "family": "dipole layers between amorphous silica and largely crystalline hafnia", "design": {"dopant": "Gd", "codopant": "Ba", "share": 75}, "added_cations_1e14_per_cm2": {"Ba": 5.44, "Gd": 1.81}, "method": "Learned potentials made this structure. NEP89 quenched the two films, and PET-MAD relaxed them, and then, with every mass set to 25 u, melted the middle of the stack at 5000 K, held it at 3200 K for 4.5 ps, cooled it to 1400 K in 9 ps and then to 100 K, and relaxed it. r²SCAN in VASP at 420 eV (PAW, Γ point, dipole correction) then relaxed it for up to 12 steps, towards 0.12 eV/Å. Atoms tagged 0 stayed where the potentials put them, and those tagged 2 moved as one body. A threshold shift is the vacuum step of a blank, which is the same stack with a layer of HfO₂, less this stack's. The learned potential is poor for open 4f shells, so it melted Y in place of Gd, and only the DFT relaxation tells the two apart. There Gd is trivalent, with its 4f electrons held in the core, so their levels are left out of the gap. Our DFT code has no PAW file of Eu, Gd or Yb with 4f in the core, so VASP calculated these cells. The undoped ones are our DFT code's.", "check_against_measurements": "This method missed its check: for six elements, differences between mean shifts were 0.32 V off, where 0.25 was allowed and predicting no change gives 0.44. That supports a large change's direction, and not its size. The other quantities are unchecked. No measured shift was compared for Ba. Measured with Gd alone, in other stacks: about −0.35 V from a cap of unknown dose, though +0.11 V without the gate's silicon overlayer (Caraveo-Frescas et al., Applied Physics Letters, 2012).", "limits": "There is no silicon channel, gate metal or fixed charge, and the layer was put at the interface by hand. The potentials have no explicit long-range electrostatics. PET-MAD's energies favour large dipoles more than r²SCAN's do, so it probably exaggerates differences between layers. The slab's free faces can set its gap. The melt's height is fixed by an assumed volume for each oxide, which the added thickness mostly repeats.", "note": "This is one small glass. Its step scatters from glass to glass by 0.6 to 1.2 V, depending on the layer, so only the mean of many is a prediction. A state's shares are of its weight inside VASP's PAW spheres, and another division would give other shares.", "zero_of_the_shifts": "The blank only adds HfO₂ to HfO₂, which should shift nothing, yet its vacuum step lies 0.26 ± 0.05 V from that of the stack with no layer, for an unknown cause. So the zero of these shifts is unsure by about that much, and those from the blank were mostly more negative than the measured ones.", "threshold_shift_of_all_cells_V": {"mean": -1.005, "standard_error": 0.079, "cells": 126, "mean_from_the_stack_with_no_layer": -0.74}, "r2SCAN": {"vacuum_step_hafnia_less_silica_eV": 0.856, "slab_gap_eV": 3.335, "highest_filled_state_shares": {"Si": 0.0, "O": 0.95, "Hf": 0.05, "Ba": 0.0, "Gd": 0.0}, "lowest_empty_state_shares": {"Si": 0.49, "O": 0.5, "Hf": 0.0, "Ba": 0.01, "Gd": 0.0}, "threshold_shift_V": -1.477, "largest_force_left_eV_per_angstrom": 0.246, "dopants": {"Ba": {"effective_coordination_number": 5.58, "oxygen_bond_angstrom": 2.687, "share_of_its_oxygens_on_Si": 0.61, "share_of_its_oxygens_on_Hf": 0.39}, "Gd": {"effective_coordination_number": 5.07, "oxygen_bond_angstrom": 2.285, "share_of_its_oxygens_on_Si": 0.5, "share_of_its_oxygens_on_Hf": 0.5}}, "Si_O_Si_bridges": 43, "oxygens_on_one_Si": 10, "O_O_bonds": 0}, "structure_from_the_learned_potentials": {"cell_angstrom": [10.5, 10.5, 30.0], "elements": "Si O O Si Si O O O O Si O O O Si O Si O Si O O O O Si O Si Si Si Si O O Si O O O Si Si Si Si O O O O Si O O O Si O O O O O O O O Si O O O O O O O O O Si O Si O Si O Si O O O Hf O O Hf O Hf Hf Hf O O Hf Hf O Hf O O O Hf O Hf O O O O O Hf Hf O O Hf O Hf O O O O O O Hf Hf O O Hf O O O O O Hf O Hf O O O Hf O Hf O O O Hf Hf O O Hf O O O O O Ba Ba O O Ba Gd O O O Gd O Ba O Ba O Ba", "tags": "01111010111010101101110001110011001101001000010100111111110111100010000121221121212121122221121111212221221111211112212212112222221221121211212111111111111111111", "positions_angstrom": [[6.169, 8.598, 8.65], [2.975, 8.698, 13.301], [10.016, 3.267, 9.685], [2.533, 9.406, 14.72], [7.546, 5.908, 11.588], [3.147, 6.063, 6.891], [1.38, 7.665, 11.63], [7.966, 6.501, 6.148], [5.351, 8.184, 10.014], [9.888, 9.217, 14.838], [8.328, 4.556, 11.225], [3.481, 0.656, 8.311], [6.064, 2.804, 13.806], [1.668, 5.991, 7.582], [0.956, 9.733, 14.586], [1.436, 3.488, 6.282], [3.458, 3.046, 13.982], [2.727, 1.649, 13.589], [7.749, 8.847, 8.842], [0.433, 3.879, 15.008], [5.06, 1.233, 10.338], [3.92, 0.602, 18.951], [9.06, 3.06, 6.628], [9.16, 4.525, 7.272], [2.323, 1.757, 8.499], [9.903, 4.244, 10.938], [4.849, 3.668, 13.277], [0.844, 7.023, 10.258], [2.502, 4.258, 5.269], [5.231, 5.897, 5.491], [8.811, 7.853, 9.551], [7.416, 6.015, 13.227], [0.892, 1.212, 9.02], [1.892, 6.64, 9.061], [5.098, 7.155, 11.244], [10.477, 2.986, 13.77], [6.396, 6.218, 6.635], [5.94, 6.575, 13.801], [6.425, 4.864, 7.572], [9.197, 1.808, 7.661], [6.044, 5.852, 10.967], [5.918, 7.503, 7.491], [6.14, 3.351, 6.995], [2.119, 2.193, 6.946], [5.834, 2.175, 8.065], [2.93, 2.713, 9.698], [3.899, 4.96, 5.919], [3.602, 6.7, 11.601], [10.445, 3.09, 5.688], [4.702, 3.563, 6.246], [2.009, 6.272, 13.901], [3.066, 1.32, 12.013], [0.1, 5.656, 10.62], [1.126, 1.784, 13.632], [8.217, 7.24, 10.93], [3.892, 2.23, 10.922], [4.549, 3.48, 11.674], [9.136, 0.866, 10.287], [7.493, 2.953, 6.113], [4.97, 5.239, 13.671], [5.619, 7.747, 12.694], [10.339, 8.321, 9.898], [9.163, 9.605, 13.428], [9.209, 6.753, 8.479], [0.376, 6.528, 6.661], [5.028, 0.92, 8.73], [3.2, 0.457, 14.586], [9.854, 1.72, 9.144], [5.696, 10.062, 8.23], [9.309, 6.097, 7.031], [1.32, 4.409, 7.642], [2.514, 7.212, 12.753], [7.417, 10.196, 22.913], [7.662, 8.756, 19.228], [2.164, 2.461, 24.679], [5.668, 3.832, 23.203], [7.397, 6.05, 18.962], [0.378, 8.809, 19.135], [3.919, 6.416, 24.306], [2.148, 8.856, 21.11], [2.167, 3.831, 23.206], [5.812, 10.002, 19.18], [9.166, 9.082, 23.206], [7.569, 0.718, 18.919], [5.67, 5.271, 24.73], [7.459, 2.2, 20.534], [0.426, 7.393, 20.601], [7.416, 7.67, 22.722], [0.419, 6.418, 24.306], [0.414, 7.67, 22.722], [9.167, 7.712, 24.679], [5.584, 8.835, 20.884], [2.137, 10.021, 19.448], [5.669, 0.021, 24.729], [2.15, 4.911, 19.257], [0.411, 0.791, 18.95], [9.17, 6.291, 20.75], [9.217, 3.589, 20.983], [2.164, 7.711, 24.681], [0.052, 3.648, 12.278], [2.166, 9.082, 23.207], [7.419, 6.417, 24.305], [3.912, 7.67, 22.723], [9.207, 1.061, 20.907], [0.417, 1.168, 24.304], [0.417, 10.195, 22.916], [0.454, 2.272, 20.573], [5.69, 6.273, 20.831], [2.179, 1.044, 20.809], [2.901, 8.559, 15.995], [0.413, 2.419, 22.72], [4.026, 6.022, 19.037], [0.456, 6.072, 19.02], [9.216, 4.889, 19.139], [7.42, 7.329, 20.631], [9.167, 0.02, 24.729], [3.911, 2.419, 22.72], [5.742, 4.784, 19.25], [0.419, 4.946, 22.916], [2.168, 0.02, 24.73], [2.094, 3.596, 21.026], [5.664, 2.462, 24.675], [2.191, 6.293, 20.814], [3.919, 7.387, 20.603], [2.17, 5.269, 24.731], [3.918, 1.168, 24.304], [9.164, 2.462, 24.675], [3.918, 4.946, 22.916], [5.665, 7.712, 24.678], [9.168, 3.833, 23.204], [7.533, 3.477, 18.955], [7.418, 1.169, 24.302], [3.916, 10.195, 22.916], [5.63, 8.861, 17.567], [5.73, 3.552, 20.991], [5.667, 9.083, 23.205], [3.967, 2.087, 20.579], [7.413, 2.422, 22.719], [5.734, 1.063, 20.69], [9.242, 10.072, 19.584], [9.168, 5.271, 24.729], [9.244, 8.814, 21.157], [7.418, 4.948, 22.914], [3.421, 8.486, 18.956], [9.983, 7.626, 15.213], [0.53, 10.22, 11.741], [7.941, 7.764, 16.886], [5.521, 4.674, 17.221], [9.247, 10.008, 16.106], [7.525, 0.924, 12.599], [0.74, 5.864, 15.827], [9.324, 5.102, 17.09], [2.352, 5.219, 17.172], [3.858, 3.459, 19.126], [4.228, 7.276, 17.124], [9.056, 2.332, 14.102], [9.762, 1.891, 16.86], [0.446, 3.506, 18.939], [7.414, 4.347, 15.601], [5.955, 6.98, 15.321], [3.734, 3.007, 16.71]]}, "structure_after_r2SCAN": {"cell_angstrom": [10.5, 10.5, 30.0], "elements": "Si O O Si Si O O O O Si O O O Si O Si O Si O O O O Si O Si Si Si Si O O Si O O O Si Si Si Si O O O O Si O O O Si O O O O O O O O Si O O O O O O O O O Si O Si O Si O Si O O O Hf O O Hf O Hf Hf Hf O O Hf Hf O Hf O O O Hf O Hf O O O O O Hf Hf O O Hf O Hf O O O O O O Hf Hf O O Hf O O O O O Hf O Hf O O O Hf O Hf O O O Hf Hf O O Hf O O O O O Ba Ba O O Ba Gd O O O Gd O Ba O Ba O Ba", "tags": "01111010111010101101110001110011001101001000010100111111110111100010000121221121212121122221121111212221221111211112212212112222221221121211212111111111111111111", "positions_angstrom": [[6.169, 8.598, 8.65], [3.22, 8.8, 13.13], [10.042, 3.286, 9.62], [2.848, 9.509, 14.576], [7.648, 5.922, 11.538], [3.147, 6.063, 6.891], [1.477, 7.739, 11.603], [7.966, 6.501, 6.148], [5.362, 8.198, 9.992], [10.251, 9.407, 14.933], [8.427, 4.564, 11.201], [3.481, 0.656, 8.311], [6.238, 2.991, 13.802], [1.668, 5.991, 7.582], [1.273, 9.83, 14.424], [1.436, 3.488, 6.282], [3.625, 3.186, 13.992], [2.87, 1.798, 13.628], [7.749, 8.847, 8.842], [0.466, 4.229, 14.836], [5.054, 1.271, 10.329], [4.573, 0.861, 18.851], [9.06, 3.06, 6.628], [9.16, 4.525, 7.272], [2.323, 1.757, 8.499], [9.995, 4.238, 10.899], [4.99, 3.798, 13.256], [0.887, 7.058, 10.277], [2.502, 4.258, 5.269], [5.231, 5.897, 5.491], [8.857, 7.891, 9.533], [7.554, 6.063, 13.164], [0.892, 1.212, 9.02], [1.892, 6.64, 9.061], [5.187, 7.148, 11.21], [10.624, 3.124, 13.752], [6.396, 6.218, 6.635], [6.109, 6.669, 13.767], [6.425, 4.864, 7.572], [9.197, 1.808, 7.661], [6.155, 5.867, 10.89], [5.918, 7.503, 7.491], [6.14, 3.351, 6.995], [2.119, 2.193, 6.946], [5.834, 2.175, 8.065], [2.964, 2.745, 9.658], [3.899, 4.96, 5.919], [3.688, 6.701, 11.518], [10.445, 3.09, 5.688], [4.702, 3.563, 6.246], [2.233, 6.405, 13.869], [3.068, 1.496, 12.022], [0.172, 5.677, 10.647], [1.292, 1.948, 13.84], [8.306, 7.275, 10.919], [3.932, 2.323, 10.912], [4.652, 3.55, 11.653], [9.15, 0.876, 10.296], [7.493, 2.953, 6.113], [5.096, 5.374, 13.63], [5.751, 7.78, 12.612], [10.389, 8.349, 9.869], [9.371, 9.811, 13.608], [9.209, 6.753, 8.479], [0.376, 6.528, 6.661], [5.028, 0.92, 8.73], [3.482, 0.565, 14.478], [9.854, 1.72, 9.144], [5.696, 10.062, 8.23], [9.309, 6.097, 7.031], [1.32, 4.409, 7.642], [2.671, 7.309, 12.681], [8.086, 10.455, 22.784], [8.285, 9.006, 19.102], [2.832, 2.719, 24.55], [6.337, 4.091, 23.075], [8.034, 6.287, 18.931], [1.051, 9.057, 19.035], [4.588, 6.674, 24.177], [2.814, 9.108, 21.0], [2.836, 4.089, 23.077], [6.479, 10.272, 19.076], [9.836, 9.341, 23.077], [8.215, 0.979, 18.782], [6.339, 5.529, 24.601], [8.117, 2.433, 20.441], [1.084, 7.646, 20.491], [8.085, 7.929, 22.593], [1.088, 6.676, 24.177], [1.083, 7.928, 22.593], [9.836, 7.97, 24.55], [6.236, 9.082, 20.752], [2.785, 10.284, 19.354], [6.338, 0.279, 24.6], [2.792, 5.134, 19.179], [1.086, 1.038, 18.829], [9.826, 6.569, 20.655], [9.874, 3.838, 20.892], [2.833, 7.969, 24.552], [0.189, 3.546, 12.168], [2.835, 9.34, 23.079], [8.088, 6.676, 24.176], [4.581, 7.928, 22.594], [9.869, 1.306, 20.727], [1.086, 1.426, 24.175], [1.086, 10.453, 22.787], [1.116, 2.499, 20.474], [6.32, 6.535, 20.737], [2.837, 1.301, 20.702], [3.271, 8.673, 15.839], [1.082, 2.677, 22.591], [4.651, 6.256, 18.956], [1.099, 6.312, 18.899], [9.846, 5.136, 19.13], [8.052, 7.596, 20.538], [9.836, 0.279, 24.601], [4.58, 2.677, 22.591], [6.372, 5.037, 19.189], [1.088, 5.205, 22.788], [2.837, 0.278, 24.601], [2.755, 3.84, 20.904], [6.334, 2.72, 24.546], [2.83, 6.545, 20.698], [4.552, 7.643, 20.504], [2.839, 5.528, 24.602], [4.587, 1.426, 24.175], [9.833, 2.72, 24.546], [4.586, 5.204, 22.787], [6.334, 7.97, 24.549], [9.836, 4.091, 23.075], [8.197, 3.713, 18.888], [8.087, 1.427, 24.174], [4.586, 10.453, 22.787], [6.178, 9.187, 17.438], [6.391, 3.793, 20.885], [6.336, 9.341, 23.076], [4.626, 2.327, 20.485], [8.082, 2.68, 22.59], [6.398, 1.308, 20.568], [9.899, 10.286, 19.424], [9.837, 5.529, 24.601], [9.894, 9.079, 21.015], [8.087, 5.206, 22.785], [4.012, 8.73, 18.855], [10.339, 7.808, 15.247], [0.617, 10.306, 11.779], [8.316, 7.877, 16.845], [6.203, 4.899, 17.164], [9.811, 10.202, 16.277], [7.638, 1.001, 12.76], [1.172, 6.061, 15.917], [9.844, 5.291, 17.083], [2.963, 5.338, 17.086], [4.523, 3.708, 19.047], [4.71, 7.527, 17.057], [9.21, 2.459, 14.101], [10.198, 2.187, 16.95], [1.069, 3.746, 18.866], [8.009, 4.577, 15.474], [6.247, 7.166, 15.242], [4.456, 3.195, 16.66]]}, "run_times": ["melt and quench of 2 cells with the learned potential PET-MAD, 64 runs (161 atoms): 1,948 to 7,378 s each on 4 vCPUs (AMD EPYC, Intel Xeon).", "r²SCAN relaxation in VASP, 126 runs (161 atoms): 1,208 to 7,001 s each on 16 vCPUs (AMD EPYC, Intel Xeon).", "HSE06 single point in VASP, 4 runs (161 atoms): 1,937 to 2,268 s each on 16 vCPUs (AMD EPYC)."]}